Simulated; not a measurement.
{"formula": "Tb3Ni7B2", "space_group": "P6_3/mmc", "property": "optical response and colour of a metal", "method": {"name": "r²SCAN", "program": "our DFT code", "known_error": "In our tests on 21 metals, its reflectance near 633 nm missed the measured one by 4 percentage points in the median, but by 19 to 28 in copper, TiN and AuAl₂, and in an earlier test by 38 in VN."}, "notes": ["The spectrum is that of independent particles, without local fields or spin–orbit coupling. The free electrons' damping isn't calculated, but taken as 0.1 eV. The transitions between bands are smeared by 0.1 eV, and their lifetimes, which would smooth peaks and dips, are left out.", "A reflectance is a flat surface's at normal incidence, and the colour is that of its mirror reflection in daylight. They and ε are means over polarisations. The film is free-standing and has that mean ε, and the sunlight is AM1.5G. The sphere is far smaller than the wavelength, and a value for a range is a mean over photon energy.", "The 4f electrons of Tb are held in the core, so every transition from or to them is missing.", "The lowest plasmon is taken as the first energy at which ε₁ rises through zero with an ε₂ under 2, or under 5 if that zero is sharp. The strongest peak of energy loss can lie far higher. Over 8 eV ε₁ often grazes zero, so the plasmon can be many eV wide, and another zero could have counted. Its energy hasn't been tested against measurement.", "The remaining notes are on the crystal's structure and ground state.", "Tb is calculated as trivalent, with its 4f electrons held in the core, so their moment and levels are left out. Its PAW file is pslibrary's, regenerated with an added f projector that was set by agreement with VASP."], "values": {"unscreened_plasma_energy_of_free_electrons_eV": 2.61, "least_unscreened_plasma_energy_over_polarisations_eV": 2.55, "polarisation_of_plasmon_and_onset": "none, as they are those of the mean ε", "lowest_plasmon_eV": 15.34, "interband_onset_eV": null, "reflectance_percent": {"450 nm": 55, "550 nm": 53, "633 nm": 59, "650 nm": 60}, "permittivity_at_633_nm": {"ε1": -4.3, "ε2": 22}, "interband_ε2": {"0.5 eV": 59, "0.75 eV": 56, "1 eV": 48, "1.25 eV": 39, "1.5 eV": 32, "2 eV": 21, "3 eV": 14, "5 eV": 6.9}, "plasmonic_quality_−ε1/ε2_at_633_nm": 0.2, "colour_CIELAB": {"L*": 79, "a*": 3, "b*": 1, "C*": 3}, "sunlight_absorbed_by_an_opaque_piece_percent": 40, "daylight_through_a_10_nm_film_percent": 23, "width_of_hyperbolic_range_eV": 0.0, "absorption_of_a_small_sphere_in_water_um2_per_um3": {"400 to 700 nm": 15, "700 to 1350 nm": 4.2}, "mean_interband_ε2_from_800_to_2500_nm": 46}, "structure": {"cell": {"a": 5.055, "c": 14.172}, "sites": [["Tb", "2c", "1/3", "2/3", 0.25], ["Tb", "4f", "1/3", "2/3", 0.0316], ["Ni", "2a", 0, 0, 0], ["Ni", "12k", 0.1653, 0.3306, 0.6496], ["B", "2b", 0, 0, 0.25], ["B", "2d", "1/3", "2/3", 0.75]], "relaxed_in": "r²SCAN", "starting_structure": "a calculated one from the Materials Project"}, "ground_state": {"method": "r²SCAN", "program": "our DFT code", "energy_above_hull_meV_per_atom": 0, "magnetic_order_without_4f_moments": "none"}, "notes_on_the_results": {"notes": ["The free electrons' plasma energy is 2.61 eV (2.5 across c and 2.7 along c). The mean ε₁ first rises through zero at 0.43 eV, but with an ε₂ of 73 that is too damped to count as a plasmon. The lowest zero that is sharp, or has little loss, is the plasmon at 15.34 eV.", "The mean ε₂ of the transitions between bands is already over 1 at 0.3 eV, the lowest energy that is looked at, so no onset is given. A clear window, in which it stays under 1 just above the plasmon, is looked for only where the plasmon lies under 5 eV.", "At 633 nm, depending on the polarisation, it reflects 58% across c and 61% along c, a contrast of 3 points.", "The absorption of a small sphere of it in water has no strong, clear peak between 0.5 and 5 eV, but rises to 73 μm² per μm³ by 5 eV. The sphere's plasmon needs ε₁ near −3.5 and a small ε₂.", "From 1.10 eV to 1.32 eV, ε₁ is negative for one polarisation and positive for another, and that is the widest of several such stretches. But to count as hyperbolic it has to be larger in size than ε₂ in both, and no such range is 0.05 eV wide. Within that stretch it comes nearest at 1.30 eV, where ε is −0.70 + 34i across c and 1.6 + 47i along c."]}, "run_times": {"this_property": ["Our DFT code, r²SCAN single point with independent-particle optics (24 atoms, 243 k-points, 367 bands, k·p interpolation between the k-points): 7.0 min on 4 vCPUs (AMD EPYC)."]}}